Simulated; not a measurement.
{"property": "adsorption energy", "adsorbate": "Hf(NMe2)4", "adsorbate_name": "tetrakis(dimethylamido)hafnium", "adsorbate_formula": "C8H24HfN4", "surface": "bare Pd(111)", "series": ["Adsorption of compounds of Hf on bare Pd(111), changing the ligands", "Adsorption of the compounds M(NMe2)4 on bare Pd(111), changing the central atom M", "Adsorption of Hf(NMe2)4 on the close-packed faces of bare metals, changing the metal"], "definition": "The energy of the slab with one adsorbate, less those of the relaxed clean slab and the free adsorbate, so that a negative one means binding. It has no zero-point, thermal or spin–orbit term.", "method": "Plane-wave PAW DFT, with a dipole correction and Gaussian smearing of 0.2 eV, extrapolated to none. r²SCAN+rVV10 relaxed the slabs at a cutoff of 570 eV with a shifted 2×2 mesh, and their energies are single points with a shifted 3×3 mesh. rev-vdW-DF2 and vdW-DF2 each relaxed the lowest structure and its references again, with no search of its own (so a looser form may be lower in it) and with the slab scaled to its own lattice, at 510 eV (570 for vdW-DF2). The free adsorbate is in a box, at Γ with 0.01 eV of smearing, relaxed from a conformer that the learned potential OrbMol chose. The DFT code's cutoffs are the middle of a smooth edge, and its single points have its search for lower electronic states. The slab's runs have no spin, though r²SCAN+rVV10 would lower the clean one's free energy at this smearing by 0.43 eV by making it magnetic, which is probably an artefact.", "slab": "The slab was cut from the bulk crystal, with 4 atomic layers. The lowest 2 are held at the bulk's places. Its cell has 64 Pd, and one adsorbate on one side, which is 0.95 per nm².", "search": "The learned potential PET-MAD with D3 and another learned potential proposed poses from 240 starts and 48 further moves. DFT took a few steps in 9 trials, and went on to relax 3. The search was for the whole molecule, and didn't look for its reactions, whose products may lie much lower. Starts were put in contact, so a barrier may lie between the gas and a structure here.", "known_errors": "Against 16 measured energies of NH₃ and small organic molecules on Cu, Ag, Au and Pt, r²SCAN+rVV10 failed our check. It missed them by 0.22 eV on average (31% of their mean), always binding too strongly, and changes between like cases by 0.22 eV (42%). The other methods' errors in the energies were 11% in rev-vdW-DF2, 34% in vdW-DF2 and 55% in RPBE (4 cases). None of those adsorbates had Hf. Against the RPA on its own structures, on Cu, Ru, Mo and TiN, r²SCAN+rVV10 bound molecules more strongly by 0.42 eV on average (44%, in 38 cases), and atoms and radicals by 0.45 eV (12%, in 17). rev-vdW-DF2 did so by 21% and 13%. In 70 random cases, two searches that were at least as thorough as this one differed by over 0.05 eV in five (by up to 1.2 eV, or about 50%), and in a sixth only one of them found a minimum with the molecule whole. So a lower structure is missed in a few per cent or more. In 25 cases, 1.3 to 2 times the area moved the energy by 0.02 eV on average (1%), and 0.19 at most. On ten metallic faces two more held layers moved CO's and O's energies by 0.06 eV on average (2%), and by 0.13 at most.", "adsorption_energy_eV": {"r²SCAN+rVV10": -3.71, "rev-vdW-DF2": -3.02, "vdW-DF2": -1.93}, "agreement": "The 3 functionals agree on the sign. They span 1.78 eV, or 48% of r²SCAN+rVV10's value.", "log10_of_the_desorption_rate_per_s": {"about": "Only an estimate, which takes the binding energy for the barrier. Its prefactor of 1e16 per second is assumed, and could be off by two or three powers of ten. Each 0.1 eV of error in the energy is about another, and r²SCAN+rVV10 mostly binds too strongly, so the true rate is probably higher, and may lie outside the range. A reaction may come first.", "150 °C": {"r²SCAN+rVV10": -28, "range_over_the_functionals": [-28, -7]}, "300 °C": {"r²SCAN+rVV10": -17, "range_over_the_functionals": [-17, -1]}}, "in_r²SCAN+rVV10": {"geometry": {"about": "A bond here is a distance within 0.4 Å of the sum of two covalent radii, or 0.3 Å with H.", "binding": "Its Hf is bonded to 2 Pd of the surface; 2 of its N are each bonded to 1 Pd of the surface.", "bonds_to_the_surface": {"adsorbate Hf (which had bonds to 4 N) to surface Pd": {"ang": [2.74, 2.75], "bond_index_ICOBI": [0.39, 0.38]}, "adsorbate N (which had bonds to 2 C and 1 Hf) to surface Pd": {"ang": [2.09, 2.09], "bond_index_ICOBI": [0.44, 0.44]}}, "height_of_its_lowest_N_over_the_outermost_Pd_ang": 2.23, "its_most_changed_bonds_free_and_adsorbed_ang": {"Hf–N": [[2.034, 2.323], [2.035, 2.32], [2.034, 2.045], [2.034, 2.044]], "C–N": [[1.445, 1.465], [1.445, 1.464], [1.449, 1.465], [1.449, 1.464]]}, "largest_move_in_the_slab_but_for_H_ang": {"Pd": 0.16}, "shortest_distance_to_its_periodic_images_ang": 3.31}, "parts_of_the_energy_eV": {"straining_the_slab": 0.1, "straining_the_adsorbate": 2.86, "between_its_periodic_images_without_the_slab": -0.06, "joining_the_two_in_those_shapes": -6.61}, "rVV10's_term_within_the_whole_eV": -1.4, "bader_charges_e": {"net_on_the_adsorbate's_atoms": 0.48, "at_its_closest_bonds_before_and_after": {"adsorbate Hf (which had bonds to 4 N)": [2.4, 2.35], "adsorbate N (which had bonds to 2 C and 1 Hf)": [-1.27, -1.08], "surface Pd": [-0.03, -0.25]}}, "dipole_of_the_free_adsorbate_debye": 0.01, "work_function_clean_and_covered_eV": [5.33, 3.79], "d_band_centre_of_the_clean_site_from_the_fermi_level_eV": {"Pd": -1.82}, "other_relaxed_structures": [{"binding": "Its Hf is bonded to 3 Pd of the surface; 3 of its N are each bonded to 1 Pd of the surface.", "closest_bonds": ["adsorbate Hf (which had bonds to 4 N) to surface Pd, 2.79 Å", "adsorbate Hf (which had bonds to 4 N) to surface Pd, 2.83 Å"], "energy_from_the_same_zero_eV": -3.66}, {"binding": "Its Hf is bonded to 3 Pd of the surface; 3 of its N are each bonded to 1 Pd of the surface.", "closest_bonds": ["adsorbate Hf (which had bonds to 4 N) to surface Pd, 2.79 Å", "adsorbate Hf (which had bonds to 4 N) to surface Pd, 2.85 Å"], "energy_from_the_same_zero_eV": -3.61}], "structure": {"about": "In Å, from the slab's nearest atom, with z along the outward normal.", "cell_ang": [[11.004, 0.0, 0.0], [-5.502, 9.529, 0.0], [0.0, 0.0, 31.0]], "adsorbate": ["Hf -2.06 -1.18 2.21", "C 0.01 1.33 2.60", "N -0.04 -0.03 2.09", "C 1.15 -0.73 2.57", "H -0.04 1.32 3.70", "H 0.95 1.83 2.31", "H -0.82 1.93 2.22", "H 1.15 -1.78 2.24", "H 1.18 -0.70 3.67", "H 2.07 -0.25 2.20", "C -3.34 -0.12 4.77", "N -2.91 0.22 3.42", "C -3.31 1.58 3.10", "H -4.41 0.10 4.91", "H -3.20 -1.18 4.97", "H -2.78 0.45 5.53", "H -3.03 1.84 2.07", "H -2.84 2.31 3.77", "H -4.40 1.70 3.17", "C -4.13 -3.69 2.61", "N -4.07 -2.33 2.09", "C -5.27 -1.62 2.57", "H -3.30 -4.29 2.23", "H -5.07 -4.19 2.32", "H -4.08 -3.67 3.71", "H -5.26 -0.58 2.24", "H -6.19 -2.11 2.19", "H -5.30 -1.65 3.66", "C -0.80 -3.95 3.08", "N -1.20 -2.59 3.41", "C -0.76 -2.26 4.76", "H -1.10 -4.20 2.05", "H 0.29 -4.07 3.14", "H -1.26 -4.69 3.76", "H -0.90 -1.20 4.97", "H -1.31 -2.83 5.52", "H 0.30 -2.49 4.89"], "nearest_atoms_of_the_slab": ["Pd 0.00 0.00 0.00", "Pd -4.10 -2.37 0.00", "Pd -6.87 -2.38 -0.16", "Pd 2.77 0.01 -0.16", "Pd -5.49 0.03 -0.17", "Pd 1.40 -2.40 -0.17", "Pd -1.37 2.40 -0.17", "Pd -2.72 -4.77 -0.17", "Pd -4.11 2.39 -0.15", "Pd 0.02 -4.76 -0.16", "Pd 1.40 2.40 -0.17", "Pd -5.49 -4.76 -0.17", "Pd -2.75 0.03 -0.15", "Pd -1.35 -2.39 -0.15", "Pd -1.36 -7.14 -0.15", "Pd -2.74 4.77 -0.16"]}}, "as_the_other_functionals_relaxed_it": {"rev-vdW-DF2": {"lattice_longer_by_percent": 0.6, "bond_from_its_Hf_to_Pd_ang": 2.77}, "vdW-DF2": {"lattice_longer_by_percent": 5.1, "bond_from_its_Hf_to_Pd_ang": 2.89}}, "orbital_levels_from_the_vacuum_eV": {"about": "An empty level within 1.2 eV of the vacuum is left out.", "r²SCAN+rVV10": {"free_adsorbate": {"highest_filled": -4.74}}}, "runs_below": "They are those on the slab with its adsorbate, and any that ran out of memory. The references' had like inputs, and are left out with their warnings. The first steps were stopped after six on purpose, which the DFT code can call a failure.", "run_times": ["run in the DFT code that needed more memory: 73 s on 8 vCPUs (AMD EPYC).", "relaxations with a learned potential, and not DFT (101 atoms): 41 s on one shared H100.", "search for poses with the learned potential PET-MAD-S 1.6.0 and D3 (101 atoms): 1,394 s on 16 vCPUs (AMD EPYC).", "r²SCAN+rVV10 first steps from several poses in the DFT code, 3 runs (101 atoms): 715 to 2,113 s each on 8 vCPUs (Intel Xeon).", "r²SCAN+rVV10 relaxation (101 atoms): 116 s on 8 vCPUs (AMD EPYC).", "r²SCAN+rVV10 single point, 3 runs (101 atoms): 373 to 734 s each on 16 vCPUs (AMD EPYC).", "rev-vdW-DF2 relaxation (101 atoms): 484 s on 8 vCPUs (Intel Xeon).", "rev-vdW-DF2 single point (101 atoms): 88 s on 16 vCPUs (AMD EPYC).", "vdW-DF2 relaxation (101 atoms): 613 s on 8 vCPUs (Intel Xeon).", "vdW-DF2 single point (101 atoms): 163 s on 16 vCPUs (AMD EPYC)."]}